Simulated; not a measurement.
{"formula": "KLi2AcBi2", "space_group": "P-3m1", "property": "electric field gradients and quadrupole couplings", "method": {"name": "r²SCAN+rVV10", "program": "dft", "known_error": "In our tests on 74 crystals, 83 quadrupole couplings of various elements lay typically 10% from the measured ones, and within 25% four times in five, though small ones can be far off."}, "notes": ["The gradients are for atoms at rest. Vzz is the tensor's principal value of largest size. A coupling is the size of eQVzz/h, for the isotope's tabulated quadrupole moment Q (Stone, IAEA, INDC(NDS)-0833, 2021, and for Bi arXiv:2503.19488). The gradients are calculated with harder PAW data than usual, which can change the gradients at elements other than Bi by about a tenth.", "Spin–orbit coupling is left out, which can move the gradients at and beside Bi. In our tests it moved some heavy elements' by next to nothing, and Bi's in Bi₂Se₃ by over half.", "The remaining notes are on the crystal's structure and ground state.", "Without spin–orbit coupling, the gap in r²SCAN+rVV10 of a compound of Pb, Bi or Po can be far wider than the real one, as it is in PbTe and Bi₂Te₃.", "With spin–orbit coupling a gap in r²SCAN+rVV10 is usually too narrow, so it needn't be nearer the real one than the gap without."], "structure": {"cell": {"a": 4.893, "c": 9.051}, "sites": [["K", "1a", 0, 0, 0], ["Li", "2d", "1/3", "2/3", 0.237], ["Ac", "1b", 0, 0, 0.5], ["Bi", "2d", "1/3", "2/3", 0.7263]], "relaxed_in": "r²SCAN+rVV10", "starting_structure": "a calculated one from the Alexandria database"}, "values": {"sites": {"K": {"Vzz_1e21_V_per_m2": -0.85, "asymmetry": 0.0, "isotope": "39K", "quadrupole_coupling_size_MHz": 1.24, "highest_NQR_line_MHz": 0.619}, "Li": {"Vzz_1e21_V_per_m2": 0.2, "asymmetry": 0.0, "isotope": "7Li", "quadrupole_coupling_size_MHz": 0.198, "highest_NQR_line_MHz": 0.099}, "Ac": {"Vzz_1e21_V_per_m2": -0.03, "asymmetry": 0.0}, "Bi": {"Vzz_1e21_V_per_m2": 6.12, "asymmetry": 0.0, "Vzz_axis": "along c", "isotope": "209Bi", "quadrupole_coupling_size_MHz": 62.5, "highest_NQR_line_MHz": 10.4}}}, "ground_state": {"method": "r²SCAN+rVV10", "program": "dft", "energy_above_hull_meV_per_atom": 0, "magnetic_order": "none"}, "notes_on_the_results": {"notes": ["By Löwdin's projections, Bi's p orbital along the axis of Vzz holds 1.44 electrons, and the two across it 1.43 each on average. These counts move charge from anions to cations, so they compare only between sites with like neighbours, and to about 0.03 electron. In our tests an imbalance of under 0.2 electron followed the gradient poorly."]}, "run_times": {"this_property": ["r²SCAN+rVV10 single point with electric field gradients (6 atoms, 243 k-points, 800 eV cutoff): 39 s on 4 vCPUs (Intel Xeon).", "r²SCAN+rVV10 single point (6 atoms, 243 k-points): 22 s on 4 vCPUs (Intel Xeon).", "Together these used 4.1 vCPU-minutes."]}}